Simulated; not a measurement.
{"formula": "Pd3AuB", "space_group": "Amm2", "property": "optical response and colour of a metal", "method": {"name": "r²SCAN", "program": "dft", "known_error": "In our tests on 21 metals, its reflectance near 633 nm missed the measured one by 4 percentage points in the median, but by 19 to 28 in copper, TiN and AuAl₂, and in an earlier test by 38 in VN."}, "notes": ["The spectrum is that of independent particles, without local fields or spin–orbit coupling. The free electrons' damping isn't calculated, but taken as 0.1 eV. The transitions between bands are smeared by 0.1 eV, and their lifetimes, which would smooth peaks and dips, are left out.", "A reflectance is a flat surface's at normal incidence, and the colour is that of its mirror reflection in daylight. They and ε are means over polarisations. The film is free-standing and has that mean ε, and the sunlight is AM1.5G. The sphere is far smaller than the wavelength, and a value for a range is a mean over photon energy.", "r²SCAN puts the filled d bands of Au too high, so any transitions from them begin too low, in a true metal by some tenths of an eV.", "The lowest plasmon is taken as the first energy at which ε₁ rises through zero with an ε₂ under 2, or under 5 if that zero is sharp. The strongest peak of energy loss can lie far higher. Over 8 eV ε₁ often grazes zero, so the plasmon can be many eV wide, and another zero could have counted. Its energy hasn't been tested against measurement."], "values": {"unscreened_plasma_energy_of_free_electrons_eV": 5.99, "least_unscreened_plasma_energy_over_polarisations_eV": 5.88, "polarisation_of_plasmon_and_onset": "none, as they are those of the mean ε", "lowest_plasmon_eV": 21.51, "interband_onset_eV": null, "reflectance_percent": {"450 nm": 47, "550 nm": 54, "633 nm": 56, "650 nm": 57}, "permittivity_at_633_nm": {"ε1": -4.6, "ε2": 14}, "interband_ε2": {"0.5 eV": 53, "0.75 eV": 22, "1 eV": 16, "1.25 eV": 21, "1.5 eV": 19, "2 eV": 13, "3 eV": 9.3, "5 eV": 7.0}, "plasmonic_quality_−ε1/ε2_at_633_nm": 0.33, "colour_CIELAB": {"L*": 78, "a*": 0, "b*": 7, "C*": 7}, "sunlight_absorbed_by_an_opaque_piece_percent": 38, "daylight_through_a_10_nm_film_percent": 33, "width_of_hyperbolic_range_eV": 0.0, "absorption_of_a_small_sphere_in_water_um2_per_um3": {"400 to 700 nm": 23, "700 to 1350 nm": 6.3}, "mean_interband_ε2_from_800_to_2500_nm": 23}, "structure": {"cell": {"a": 3.104, "b": 5.723, "c": 7.983}, "sites": [["Pd", "2a", 0, 0, 0], ["Pd", "4e", 0.5, 0.2527, 0.2362], ["Au", "2a", 0, 0, 0.471], ["B", "2a", 0, 0, 0.748]], "relaxed_in": "r²SCAN", "starting_structure": "a calculated one from the Alexandria database"}, "ground_state": {"method": "r²SCAN", "program": "dft", "energy_above_hull_meV_per_atom": 59, "magnetic_order": "none"}, "notes_on_the_results": {"notes": ["The free electrons' plasma energy is 5.99 eV (5.9 along a, 6.0 along b and 6.1 along c). The mean ε₁ first rises through zero at 3.56 eV, but with an ε₂ of 7.9 that is too damped to count as a plasmon. The lowest zero that is sharp, or has little loss, is the plasmon at 21.51 eV.", "Up to 8 eV, the mean ε₂ of the transitions between bands has local peaks of 54 at 0.5 eV and 21 at 1.3 eV. It is already over 1 at 0.3 eV, the lowest energy that is looked at, so no onset is given. A clear window, in which it stays under 1 just above the plasmon, is looked for only where the plasmon lies under 5 eV.", "At 633 nm, by axis, ε is 2.7 + 14i along a, −9.9 + 14i along b and −6.5 + 13i along c. Depending on the polarisation, it reflects 45% along a, 65% along b and 59% along c, a contrast of 20 points.", "The absorption of a small sphere of it in water has no strong, clear peak between 0.5 and 5 eV, but rises to 56 μm² per μm³ by 5 eV. The sphere's plasmon needs ε₁ near −3.5 and a small ε₂.", "From 4.82 eV to 7.28 eV, ε₁ is negative for one polarisation and positive for another, and that is the widest of several such stretches. But to count as hyperbolic it has to be larger in size than ε₂ in both, and no such range is 0.05 eV wide. Within that stretch it comes nearest at 6.16 eV, where ε is −0.77 + 5.4i along a, 1.3 + 6.3i along b and −0.33 + 6.1i along c."]}, "run_times": {"this_property": ["r²SCAN single point with independent-particle optics (5 atoms, 864 k-points, 432-point k-mesh for the optics, 78 bands, k·p interpolation between the k-points): 1.9 min on 4 vCPUs (Intel Xeon)."]}}